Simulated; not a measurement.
{"formula": "La4P2SeBr", "space_group": "P2/m", "property": "electric field gradients and quadrupole couplings", "method": {"name": "r²SCAN+rVV10", "program": "dft", "known_error": "In our tests on 74 crystals, 83 quadrupole couplings of various elements lay typically 10% from the measured ones, and within 25% four times in five, though small ones can be far off."}, "notes": ["The gradients are for atoms at rest. Vzz is the tensor's principal value of largest size. A coupling is the size of eQVzz/h, for the isotope's tabulated quadrupole moment Q (Stone, IAEA, INDC(NDS)-0833, 2021). A site's number counts its element's sites in the structure's order."], "caution": "Some of these results are doubtful; see the notes after them.", "values": {"sites": {"La1": {"Vzz_1e21_V_per_m2": 5.65, "asymmetry": 0.06, "isotope": "139La", "quadrupole_coupling_size_MHz": 28.1, "highest_NQR_line_MHz": 6.03}, "La2": {"Vzz_1e21_V_per_m2": -5.58, "asymmetry": 0.49, "isotope": "139La", "quadrupole_coupling_size_MHz": 27.8, "highest_NQR_line_MHz": 5.81}, "P1": {"Vzz_1e21_V_per_m2": 0.78, "asymmetry": 0.13}, "P2": {"Vzz_1e21_V_per_m2": 1.15, "asymmetry": 0.26}, "Se": {"Vzz_1e21_V_per_m2": 1.88, "asymmetry": 0.73}, "Br": {"Vzz_1e21_V_per_m2": -0.77, "asymmetry": 0.86, "Vzz_axis": "at 27° to its shortest bond (to La)", "isotope": "79Br", "quadrupole_coupling_size_MHz": 5.76, "highest_NQR_line_MHz": 3.21}}}, "structure": {"cell": {"a": 7.367, "b": 4.251, "c": 7.582, "beta": 108.92}, "sites": [["La", "2m", 0.2508, 0, 0.7748], ["La", "2n", 0.2325, 0.5, 0.2192], ["P", "1a", 0, 0, 0], ["P", "1e", 0.5, 0.5, 0], ["Se", "1f", 0, 0.5, 0.5], ["Br", "1g", 0.5, 0, 0.5]], "relaxed_in": "r²SCAN+rVV10", "starting_structure": "a calculated one from the Alexandria database"}, "ground_state": {"method": "r²SCAN+rVV10", "program": "dft", "energy_above_hull_meV_per_atom": 0, "magnetic_order": "none"}, "notes_on_the_results": {"notes": ["At Br, a coarser mesh of k-points changes the gradient by 5%.", "By Löwdin's projections, Br's p orbital along the axis of Vzz holds 1.77 electrons, and the two across it 1.76 each on average. These counts move charge from anions to cations, so they compare only between sites with like neighbours, and to about 0.03 electron. In our tests an imbalance of under 0.2 electron followed the gradient poorly.", "At La1, La2, P1, P2 and Se, a coarser mesh of k-points may change the gradient by up to a quarter, or by 0.04 × 10²¹ V/m² where it is small.", "Where the asymmetry is near 1, Vzz's sign and axis say little."]}, "run_times": {"this_property": ["r²SCAN+rVV10 single point with electric field gradients, 2 runs (8 atoms): 18 s (864 k-points) and 36 s (1,760 k-points) on 16 vCPUs (Intel Xeon).", "r²SCAN+rVV10 single point (8 atoms, 384 k-points): 27 s on 16 vCPUs (Intel Xeon).", "Together these used 22 vCPU-minutes."]}}